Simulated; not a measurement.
{"formula": "CdS2", "space_group": "Pa-3", "property": "point defect", "of": {"defect": "Cd vacancy"}, "method": {"name": "r²SCAN supercell at one k-point, searched from several starting structures in PBEsol, corrected for its size, and set against HSE06's band edges", "program": "VASP 6.6.1, with our DFT code for the band edges and the permittivity, and pydefect 0.10.1 for the correction"}, "notes": ["Charges from +2 to −2 were calculated, in a supercell of 48 atoms whose images lie 11.0 Å apart. There, at one mean-value k-point, away from Γ, VASP relaxed eleven defect structures with PBEsol, and then, with r²SCAN, the best at each charge that the defect held. A relaxation stops, often at its first step in the second functional, once it is predicted to gain under 4 meV more in the first or 8 meV in the second, and that gain is counted. One that runs out of steps may have up to 50 meV left. The size correction (after Kumagai and Oba) uses a static permittivity of 13.0.", "Two or more of the vacancy's holes can bond the anions around it in many ways, and the search began from few of those. In our tests on cations' vacancies a wider one lowered some states by over 1 eV, and changed the stable charges of 25 of 38, mostly by adding a positive one low in the gap. So at the charges that hold that many holes the energy may be too high, and a stable charge or a level may be missing or wrong. Whether a charge more positive than −1 is stable isn't known, since that turns on an energy that this method can't give.", "The remaining notes are on the crystal's structure and ground state.", "The gap in r²SCAN is typically 20 to 30% too narrow, by our tests."], "caution": "Some of these results are doubtful; see the notes after them.", "values": {"host_band_gap_eV": 2.2, "stable_charges": [-1, -2], "further_charges_may_be_stable": true, "transition_levels": [{"charges": "-1/-2", "above_valence_band_eV": null, "below_conduction_band_eV": null}], "formation_energy_with_fermi_level_at_valence_band_top_eV": {"-1": null, "-2": 1.91}, "formation_energy_with_fermi_level_in_mid_gap_eV": -0.28, "growth_for_these_energies": {"favours_the_defect": "most", "chemical_potentials_from_elements_at_0_K_eV": {"Cd": -1.62}, "in_equilibrium_with": ["the phases into which the crystal would decompose, in its place", "elemental S", "solid CdS from the Materials Project"]}}, "structure": {"cell": {"a": 6.346}, "sites": [["Cd", "4a", 0, 0, 0], ["S", "8c", 0.4054, 0.4054, 0.4054]], "relaxed_in": "r²SCAN", "starting_structure": "a calculated one from the Materials Project"}, "ground_state": {"method": "r²SCAN", "program": "our DFT code", "energy_above_hull_meV_per_atom": 51, "magnetic_order": "none"}, "notes_on_the_results": {"notes": ["Aligned by the mean electrostatic potential, HSE06's valence-band top lies 0.39 eV below r²SCAN's, and its conduction-band bottom 0.21 eV above r²SCAN's, whose gap is 1.59 eV with the supercell's settings. Unless it is said below, a deep level stays put while those edges move, so its depth changes by that edge's shift.", "The level (−1/−2) isn't settled: at a charge of −1, its hole might trap itself in so polar a crystal, and no distortion that would trap it was calculated. It isn't known whether the defect can turn positive.", "At a charge of −2, its 6 nearest S (at first 2.71 Å away) move about 0.05 Å inwards.", "These energies put the crystal 51 meV per atom above its competing phases of other formulas, so it is taken as level with them, which narrows the chemical potentials' range or fixes them.", "These further numbers aren't settled. With a calculated band mass of 0.75 free-electron masses, a hydrogen-like model would bind the hole at a charge of −1 by roughly 0.24 eV.", "These numbers aren't settled, and are only for information. With the Fermi level at the valence-band top, the formation energy came out at 1.61 eV or less at a charge of 0 and 1.67 eV or less at −1. A bound isn't a run's energy, but that of the next charge with a weakly bound carrier added.", "With the Fermi level less than 1.24 eV below the conduction-band bottom its energy is below zero, so it would form until it had pushed the Fermi level back. No growth is in equilibrium with so unstable a crystal. Its own atoms' chemical potentials are on average 0.05 eV higher than those that are used, and one element's may be many times that, which would shift the formation energies, but not the levels."], "on_the_method": {"known_error": "This sort of defect wasn't checked systematically, but donors' levels deeper than 0.1 eV were 0.4 eV from measured ones on average, and anion vacancies' 0.6 eV; formation energies were 0.5 eV off for Schottky and Frenkel pairs, nearly all in halides, and a like calculation of neutral oxygen vacancies was 0.8 eV off."}}, "run_times": {"this_property": ["Our DFT code, r²SCAN single point (12 atoms, 54 k-points): 6 s on 4 vCPUs (Intel Xeon).", "Our DFT code, HSE06 single point with band energies (12 atoms, 54 k-points, bands at 2 k-points): 40 s on 16 vCPUs (AMD EPYC).", "Our DFT code, r²SCAN single point with band energies (12 atoms, 5×5×5 k-mesh, bands at 4 k-points): 6 s on 4 vCPUs (AMD EPYC).", "Our DFT code, r²SCAN DFPT Γ-point phonons, permittivity and Born charges with their ground state (12 atoms, 54 k-points, further k-points of its own for the field's response): 17 s on 16 vCPUs (AMD EPYC).", "pydefect, finite-size charge corrections, 9 runs: 2 to 4 s each on 4 vCPUs (AMD EPYC), summing to 22 s.", "Its runs, timed or not, include those on the perfect crystal, and any on an element, but not those behind its hull of competing phases."]}}